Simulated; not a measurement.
{"formula": "TiPdSi", "space_group": "Pnma", "property": "Seebeck coefficient against doping and temperature", "of": {"carriers": "holes"}, "method": {"name": "Boltzmann equation at a constant relaxation time, on HSE06's bands with spin–orbit coupling, as our own script fitted them to its levels and r²SCAN's", "program": "The DFT code and BoltzTraP2 26.3.1", "known_error": "In our tests on five undoped semimetals at 300 K, it had the wrong sign in two, and missed the measured coefficients by 8 to 79 μV/K, while it gave another, Fe₂VAl, a false gap of about 1 eV. In later tests with the DFT code on ScAs and WSi₂, whose bands overlap by over 1 eV, it had the right signs, and missed their small coefficients by up to 7 μV/K. Our only test on a doped crystal whose bands overlap by over 0.1 eV in r²SCAN was Cu₃SbSe₄, which is really a semiconductor, and there it missed measured coefficients by up to 370 μV/K."}, "notes": ["BoltzTraP2 interpolated the bands from 703 k-points that symmetry leaves distinct, and misses further points near the edges by about 5 meV.", "Each mass is that of one parabolic band with as many holes and the same conductivity or Seebeck coefficient. Those are of the holes alone, and count the undoped crystal's own among them.", "The values without an axis are for grains of all orientations side by side.", "While one sign of carrier conducts, the coefficient depends on how the relaxation time changes with energy, and not on its length. The second set of values has scattering in proportion to the density of states, which in doped crystals missed measurements by more, nearly always falling short, and sometimes had the wrong sign. Among undoped semimetals it had the measured sign in CoSi, NbP, NbAs, TaAs and ScAs, but on r²SCAN's bands not in Fe₂VAl.", "Doping only moves the Fermi level in the static crystal's bands, which is crude at 10²¹ per cm³. Phonon drag and polarons are left out, and whether the crystal can be so doped or so heated isn't calculated."], "caution": "Some of these results are doubtful; see the notes after them.", "structure": {"cell": {"a": 6.335, "b": 3.767, "c": 7.388}, "sites": [["Ti", "4c", 0.0293, 0.25, 0.1763], ["Pd", "4c", 0.1453, 0.25, 0.5622], ["Si", "4c", 0.2549, 0.25, 0.8741]], "relaxed_in": "r²SCAN", "starting_structure": "a calculated one from the Materials Project"}, "values": {"net_doping_per_cm3": [1e+18, 1e+19, 1e+20, 1e+21], "seebeck_coefficient_microvolt_per_K": {"300 K": [30, 31, 41, 51], "600 K": [30, 31, 41, 70], "900 K": [21, 22, 29, 67]}, "seebeck_coefficient_with_scattering_by_density_of_states_microvolt_per_K": {"300 K": [-41, -41, -40, -2], "600 K": [-34, -34, -37, -27], "900 K": [-28, -28, -30, -35]}, "seebeck_coefficient_by_axis_microvolt_per_K": {"a": {"300 K": [51, 52, 62, 58], "600 K": [50, 51, 63, 81], "900 K": [33, 34, 43, 78]}, "b": {"300 K": [12, 12, 21, 47], "600 K": [9, 10, 20, 66], "900 K": [9, 9, 16, 65]}, "c": {"300 K": [37, 38, 48, 49], "600 K": [39, 40, 49, 64], "900 K": [26, 27, 33, 58]}}, "conductivity_over_relaxation_time_1e18_per_ohm_m_s": {"300 K": [25, 25, 27, 52], "600 K": [30, 31, 32, 49], "900 K": [37, 37, 38, 48]}, "conductivity_over_relaxation_time_by_axis_1e18_per_ohm_m_s": {"a": {"300 K": [19, 19, 21, 48], "600 K": [24, 24, 25, 44], "900 K": [30, 31, 31, 43]}, "b": {"300 K": [31, 31, 32, 51], "600 K": [37, 37, 38, 52], "900 K": [46, 46, 46, 55]}, "c": {"300 K": [25, 25, 28, 57], "600 K": [30, 31, 32, 51], "900 K": [36, 36, 37, 48]}}, "undoped_seebeck_coefficient_microvolt_per_K": {"300 K": 30, "600 K": 29, "900 K": 21}, "undoped_seebeck_coefficient_with_scattering_by_density_of_states_microvolt_per_K": {"300 K": -41, "600 K": -34, "900 K": -28}, "undoped_seebeck_coefficient_by_axis_microvolt_per_K": {"a": {"300 K": 51, "600 K": 50, "900 K": 33}, "b": {"300 K": 11, "600 K": 9, "900 K": 8}, "c": {"300 K": 37, "600 K": 38, "900 K": 26}}, "undoped_conductivity_over_relaxation_time_1e18_per_ohm_m_s": {"300 K": 25, "600 K": 30, "900 K": 37}, "undoped_conductivity_over_relaxation_time_by_axis_1e18_per_ohm_m_s": {"a": {"300 K": 19, "600 K": 24, "900 K": 30}, "b": {"300 K": 31, "600 K": 37, "900 K": 46}, "c": {"300 K": 25, "600 K": 30, "900 K": 36}}, "undoped_carriers_of_each_sign_per_cm3": {"300 K": 1.5e+20, "600 K": 2.5e+20, "900 K": 4.1e+20}, "fermi_level_below_the_valence_band_top_eV": {"300 K": [0.11, 0.11, 0.13, 0.22], "600 K": [0.09, 0.09, 0.1, 0.2], "900 K": [0.07, 0.07, 0.08, 0.17]}, "conductivity_mass_in_electron_masses": {"300 K": [0.35, 0.35, 0.38, 0.57], "600 K": [0.51, 0.51, 0.53, 0.7], "900 K": [0.71, 0.71, 0.72, 0.86]}, "seebeck_mass_in_electron_masses": {"300 K": [1.5, 1.5, 1.7, 2.1], "600 K": [1.8, 1.8, 1.9, 2.0], "900 K": [1.9, 1.9, 1.9, 1.9]}, "highest_power_factor_over_relaxation_time_1e10_W_per_m_K2_s": {"300 K": 14, "600 K": 24, "900 K": 22}, "doping_at_that_power_factor_per_cm3": {"300 K": 9e+20, "600 K": 1e+21, "900 K": 1e+21}, "seebeck_coefficient_at_that_power_factor_microvolt_per_K": {"300 K": 54, "600 K": 70, "900 K": 67}, "overlap_of_these_bands_eV": 0.24}, "ground_state": {"method": "r²SCAN", "program": "dft", "energy_above_hull_meV_per_atom": 0, "magnetic_order": "none"}, "notes_on_the_results": {"notes": ["The bands are r²SCAN's, corrected by a fit to HSE06's own levels at 66 k-points. Near the edges the fit misses a point that is left out of it by about 25 meV, on average.", "The bands have an overlap of 0.24 eV, against an overlap of 0.21 eV in r²SCAN with spin–orbit coupling. A narrow gap or an overlap can change much with the method, and these results with it.", "Within 0.3 eV of their top, the valence bands have maxima at a point near k = (0, 0, 0.31) (2 valleys), at a point near k = (0.37, 0, 0) (2 valleys, 0.05 eV lower) and at a point near k = (0.32, 0.16, 0.31) (8 valleys, 0.10 eV lower). Here k is in the reciprocal axes of the conventional cell. Near the valence band's top the fit misses one of HSE06's own levels by 30 meV, so a valley there may be only the fit's, and the holes' masses and coefficients may be well off. Valleys with a barrier of under 15 meV between them count as one.", "If the real crystal has a gap, even HSE06 may leave it too narrow or closed, since the structure was relaxed without one, which can move the bonds that set it.", "The undoped crystal's own electrons and holes change the coefficient by 10 μV/K or more up to 10²¹ per cm³ at 300 K, up to 10²¹ at 600 K and up to 10²¹ at 900 K, and the second set's often at heavier doping and lower temperature too. Those values hang on the overlap, and on giving electrons and holes the same relaxation time.", "The undoped values hang on the overlap, and the coefficient above all on the assumption that electrons and holes have the same relaxation time. At 300, 600 and 900 K the two sets disagree even in its sign, so the bands alone don't settle it.", "The highest power factor is sought among the dopings of 10¹⁷ to 10²¹ per cm³ that give the coefficient the carriers' own sign, and leave the Fermi level within 0.5 eV of the overlap. At 600 and 900 K it is still rising at one of those limits. At 300, 600 and 900 K its coefficient is under 100 μV/K in size, so the carriers' own conduction of heat would leave a poor thermoelectric."]}, "run_times": {"this_property": ["r²SCAN+SOC single point with band energies, 14 runs (12 atoms, 320 k-points): from 23 s (bands at 8 k-points) to 49 s (bands at 99 k-points) on 16 vCPUs (AMD EPYC), summing to 8.5 min.", "Gaussian-process model of a hybrid's correction to the bands, 5 runs: 4 to 5 s each on 4 vCPUs (Intel Xeon), summing to 22 s.", "HSE06+SOC single point with band energies, 5 runs (12 atoms, 45 k-points, light settings): from 8.0 min (bands at 9 k-points) to 11 min (bands at 12 k-points) on 16 vCPUs (AMD EPYC), summing to 49 min.", "BoltzTraP2, band interpolation and Boltzmann transport (12 atoms, 12 bands, 703 irreducible k-points): 26 s on 4 vCPUs (AMD EPYC).", "BoltzTraP2, band interpolation and search for valleys (12 atoms, 12 bands, 703 irreducible k-points): 15 s on 4 vCPUs (Intel Xeon).", "Together these used 15 vCPU-hours."]}}